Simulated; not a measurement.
{"formula": "Ti2NbMn2", "space_group": "Cmcm", "property": "orbital make-up of the electronic states", "method": {"name": "r²SCAN, with Löwdin's projections of the states", "program": "our DFT code", "known_error": "In our tests on 61 crystals, our DFT code and VASP agreed within 0.05 eV on a centre and 1 point on a share nine times in ten, but another choice of orbitals often changes a share by 10 to 60% of itself, and typically moves a centre by 0.1 eV, or by 0.3 for an early metal's d and 0.7 for a metal's p."}, "notes": ["Our DFT code projects the states on free atoms' orbitals, made orthogonal by Löwdin's method, and our own script averages over energy, so counts and shares are approximate.", "A shell's centre is the mean energy of the middle 80% of its filled states, over all its element's atoms, and its marks are the means around their 10% and 90% points. Its count includes its share of the bonds, so a formally empty shell has one too.", "Energies are from the Fermi level, and states are counted down to −12 eV, or −17 for Ti 3d and Nb 4d. A shell may have gaps between its marks, so its centre is a mean and needn't be a level. Weight in a distant band can pull a mark far out, and the centre too.", "Densities of states are of both spins, and are converged to about 5%, except beside narrow peaks and in dips. Those at the Fermi level are averaged over about 0.1 eV, so beside a steep edge they take in its tail.", "The rest of the states lies in shells that aren't named, such as most elements' outer s, or in no orbital, as between the atoms. Most metals' empty p shells aren't projected on, so their neighbours' counts and shares take in part of that weight.", "The remaining notes are on the crystal's structure and ground state.", "r²SCAN can give a metal moments that are too large, or that the real one lacks, and can choose the wrong order."], "caution": "The crystal's structure or ground state is in some doubt; see the notes after the results.", "structure": {"cell": {"a": 3.028, "b": 21.427, "c": 4.396}, "sites": [["Ti", "4c", 0, 0.047, 0.25], ["Ti", "4c", 0, 0.2373, 0.25], ["Nb", "4c", 0, 0.8573, 0.25], ["Mn", "4c", 0, 0.4518, 0.25], ["Mn", "4c", 0, 0.6456, 0.25]], "relaxed_in": "r²SCAN", "starting_structure": "a calculated one from the Alexandria database"}, "values": {"filled_shells": {"Ti 3d": {"electrons_per_atom": 2.9, "centre_eV": -1.61, "lower_mark_eV": -3.2, "upper_mark_eV": -0.4}, "Nb 4d": {"electrons_per_atom": 4.4, "centre_eV": -2.3, "lower_mark_eV": -3.7, "upper_mark_eV": -0.8}, "Mn 3d": {"electrons_per_atom": 6.0, "centre_eV": -1.48, "lower_mark_eV": -2.9, "upper_mark_eV": -0.5}}, "states_at_the_fermi_level_per_eV_per_atom": 0.56, "mean_states_per_eV_per_atom_in_ranges_from_the_fermi_level": {"−1.5 to 0 eV": 1.57, "−0.3 to 0 eV": 0.81, "0 to 0.3 eV": 0.58, "0 to 1.5 eV": 0.73}, "shares_at_the_fermi_level_percent": {"Mn 3d": 37, "Ti 3d": 33, "Nb 4d": 12, "the rest": 18}, "states_at_the_fermi_level_per_eV_per_atom_of_its_element": {"Ti 3d": 0.47, "Nb 4d": 0.34, "Mn 3d": 0.51}}, "ground_state": {"method": "r²SCAN", "program": "our DFT code", "energy_above_hull_meV_per_atom": 60, "magnetic_order": "ferromagnetic", "kind_of_order_is_decided_in_this_method": false}, "notes_on_the_results": {"notes": ["Within 1.5 eV of the Fermi level the density of states, per eV and atom and averaged over about 0.1 eV, is highest (2.16) at −0.95 eV. It stays above half of that from −2.03 to −0.33 eV, which reaches beyond those 1.5 eV. Within 1.5 eV of the Fermi level it is lowest (0.41) at +0.90 eV.", "The remaining notes are on the crystal's structure and ground state.", "The magnetic order is undecided, since the lowest states are too close to rank with confidence."]}, "run_times": {"this_property": ["Our DFT code, r²SCAN single point with density of states (10 atoms, 1,152 k-points, 7,260-point k-mesh for the density of states, spin-polarised): 2.8 min on 16 vCPUs (AMD EPYC)."]}}